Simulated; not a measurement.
{"formula": "Ba3Zn", "space_group": "Cmcm", "property": "electric field gradients and quadrupole couplings", "method": {"name": "r²SCAN+rVV10", "program": "dft", "known_error": "In our tests on 74 crystals, none a known magnet or with a U, 83 quadrupole couplings lay typically 10% from the measured ones, but small ones can be far off, and in four salts with nearly degenerate d orbitals Fe's Mössbauer splittings were mostly 1.6 to 3 times too large."}, "notes": ["The gradients are for atoms at rest. Vzz is the tensor's principal value of largest size. A coupling is the size of eQVzz/h, for the isotope's tabulated quadrupole moment Q (Stone, IAEA, INDC(NDS)-0833, 2021). A site's number counts its element's sites in the structure's order.", "The gradients are those of the magnetic state, whose order, uneven filling of the orbitals or slight distortion can give a site a gradient or an asymmetry that the structure's symmetry forbids. Where it makes a site's atoms differ, the largest is given. An NQR line leaves out the hyperfine field of that order, which would split it.", "The remaining notes are on the crystal's structure and ground state.", "r²SCAN+rVV10 can give a metal moments that are too large, or that the real one lacks, and can choose the wrong order."], "caution": "Some of these results are doubtful; see the notes after them.", "values": {"sites": {"Ba1": {"Vzz_1e21_V_per_m2": 6.76, "asymmetry": 0.01, "isotope": "137Ba", "quadrupole_coupling_size_MHz": 38.6, "highest_NQR_line_MHz": 19.3}, "Ba2": {"Vzz_1e21_V_per_m2": 3.17, "asymmetry": 0.53, "isotope": "137Ba", "quadrupole_coupling_size_MHz": 18.1, "highest_NQR_line_MHz": 9.45}, "Zn": {"Vzz_1e21_V_per_m2": -1.94, "asymmetry": 0.62, "Vzz_axis": "along c", "isotope": "67Zn", "quadrupole_coupling_size_MHz": 5.72, "highest_NQR_line_MHz": 1.61}}}, "structure": {"cell": {"a": 4.661, "b": 14.726, "c": 11.202}, "sites": [["Ba", "4c", 0, 0.0733, 0.25], ["Ba", "8f", 0, 0.3565, 0.0678], ["Zn", "4c", 0, 0.7483, 0.25]], "relaxed_in": "r²SCAN+rVV10", "starting_structure": "a calculated one from the Alexandria database"}, "ground_state": {"method": "r²SCAN+rVV10", "program": "dft", "energy_above_hull_meV_per_atom": 39, "magnetic_order": "ferromagnetic"}, "notes_on_the_results": {"notes": ["At Ba1 and Ba2, a coarser mesh of k-points may change the gradient by up to a quarter, or by 0.04 × 10²¹ V/m² where it is small.", "The remaining notes are on the crystal's structure and ground state.", "Another structure of this formula, one from Alexandria in space group P4/mmm, lies 23 meV per atom below the crystal."]}, "run_times": {"this_property": ["r²SCAN+rVV10 single point with electric field gradients, 2 runs (8 atoms, spin-polarised): 79 s (576 k-points) and 2.1 min (1,080 k-points) on 16 vCPUs (AMD EPYC)."]}}